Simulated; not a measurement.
{"formula": "Sr2Ag4Ga3Al", "space_group": "P-4m2", "property": "relaxed structure and formation energy", "method": {"name": "r²SCAN", "program": "dft", "known_error": "On alloys and other crystals with few anions or none in our tests, it missed measured formation enthalpies by 0.05 eV per atom and volumes by 1.5% on average. Its competing phases and elements may have used any of our builds. Put on one zero, their energies agreed within 0.13 meV per atom in nine of ten, but about one magnetic run in fifty ended in another state."}, "notes": ["A learned potential took the relaxation's first steps, and DFT finished it. No distortion of lower symmetry was looked for, except any that an order of spins or orbitals brings, so the crystal may be unstable against one.", "The hull is built from a list of measured and predicted phases of these elements, in the same method. Most of those were relaxed by a learned potential and then loosely by DFT, which in a few left the potential's cell as it was.", "In our tests the cohesive energies of 22 transition metals missed by 0.4 eV per atom on average, and a compound carries its elements' errors in proportion.", "The states at the Fermi level are averaged over about 0.1 eV.", "A label such as Ag1 counts that element's sites, in the structure's order.", "The formation energy is relative to fcc Sr (ferromagnetic in r²SCAN, unlike the real metal; the moments lower that metal by about 8 meV per Sr atom), fcc Ag, α-Ga and fcc Al.", "Our list of phases has no other structure of this formula, so none was compared."], "values": {"formation_energy_eV_per_atom": -0.3, "energy_above_hull_meV_per_atom": 57, "cohesive_energy_eV_per_atom": 3.02, "band_gap_eV": 0.0, "states_at_fermi_level_per_eV_per_atom": 0.44, "unenhanced_sommerfeld_coefficient_mJ_per_K2_per_mol_of_atoms": 1.04, "density_g_per_cm3": 6.42, "volume_Å3_per_atom": 21.81, "magnetic_order": "none", "dimensions_of_bonding": 3, "is_polar": false, "nearest_neighbours_Å": {"Ag–Ga": 2.63, "Ag–Al": 2.66, "Sr–Ag": 3.42}, "neighbours": {"Sr": "8 Ag (4 at 3.42 and 4 at 3.52 Å), 6 Ga (4 at 3.42 and 2 at 3.55 Å) and 2 Al at 3.55 Å", "Ag1 and Ag2": "4 Ga at 2.63 Å, 4 Ag at 3.15 Å and 4 Sr at 3.52 Å [distorted cuboctahedron]", "Ag3": "3 Ga (1 at 2.63 and 2 at 2.66 Å), 2 Al at 2.66 Å and 4 Sr at 3.42 Å", "Ga1": "4 Ag at 2.66 Å, 4 Al at 3.15 Å and 4 Sr at 3.55 Å [distorted cuboctahedron]", "Ga2": "5 Ag at 2.63 Å and 4 Sr at 3.42 Å", "Al": "4 Ag at 2.66 Å, 4 Ga at 3.15 Å and 4 Sr at 3.55 Å [distorted cuboctahedron]"}, "lowest_mixture_of_other_formulas": [{"formula": "SrGa2", "space_group": "P6/mmm", "share_of_atoms": 0.45, "formation_energy_eV_per_atom": -0.602, "structure_is_from": "the Materials Project"}, {"formula": "Sr2Ag6Al3", "space_group": "R-3c", "share_of_atoms": 0.275, "formation_energy_eV_per_atom": -0.286, "structure_is_by_analogy": true}, {"formula": "Ag", "share_of_atoms": 0.15}, {"formula": "Ag4Al", "space_group": "P2_13", "share_of_atoms": 0.125, "formation_energy_eV_per_atom": -0.062, "structure_is_by_analogy": true}], "energy_above_that_mixture_meV_per_atom": 57}, "structure": {"cell": {"a": 4.46, "c": 10.965}, "sites": [["Sr", "2g", 0, 0.5, 0.248], ["Ag", "1a", 0, 0, 0], ["Ag", "1b", 0.5, 0.5, 0], ["Ag", "2g", 0, 0.5, 0.6322], ["Ga", "1c", 0.5, 0.5, 0.5], ["Ga", "2g", 0, 0.5, 0.8725], ["Al", "1d", 0, 0, 0.5]], "relaxed_in": "r²SCAN", "before_relaxation": {"source": "a calculated one from the Alexandria database", "space_group": "P-4m2", "cell": {"a": 4.479, "c": 11.179}, "sites": [["Sr", "2g", 0, 0.5, 0.2499], ["Ag", "1a", 0, 0, 0], ["Ag", "1b", 0.5, 0.5, 0], ["Ag", "2g", 0, 0.5, 0.6328], ["Ga", "1c", 0.5, 0.5, 0.5], ["Ga", "2g", 0, 0.5, 0.8692], ["Al", "1d", 0, 0, 0.5]]}}, "notes_on_the_results": {"notes": ["No lower state came from starting with parallel or opposed spins."]}, "run_times": {"relaxation_and_ground_state": ["The learned potential PET-MAD, first guess at the structure, which DFT may not use (10 atoms): 13 s on 4 vCPUs (AMD EPYC).", "r²SCAN single point, 10 runs: from 12 s (10 atoms, 144 k-points, light settings) to 49 s (20 atoms, 72 k-points, spin-polarised, light settings) on 4 vCPUs (AMD EPYC), summing to 4.4 min.", "r²SCAN single point (20 atoms, 72 k-points, spin-polarised, light settings): 21 s on 16 vCPUs (AMD EPYC).", "r²SCAN relaxation, 2 runs (10 atoms): 11 s (196 k-points, 5 steps) and 20 s (384 k-points, 6 steps) on 16 vCPUs (AMD EPYC).", "r²SCAN single point with band energies (10 atoms, 196 k-points, bands at 121 k-points): 14 s on 16 vCPUs (AMD EPYC).", "Together these used 36 vCPU-minutes."]}}